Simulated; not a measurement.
{"material": "amorphous SiO₂/largely crystalline HfO₂ with an oxide layer of 50% V and 50% Zr", "family": "dipole layers between amorphous silica and largely crystalline hafnia", "design": {"dopant": "V", "codopant": "Zr", "share": 50}, "added_cations_1e14_per_cm2": {"V": 3.63, "Zr": 3.63}, "method": "Learned potentials made this structure. NEP89 quenched the two films, and PET-MAD relaxed them, and then, with every mass set to 25 u, melted the middle of the stack at 5000 K, held it at 3200 K for 4.5 ps, cooled it to 1400 K in 9 ps and then to 100 K, and relaxed it. r²SCAN at 500 eV (PAW, Γ point, dipole correction) then relaxed it for up to 12 steps, towards 0.12 eV/Å. Atoms tagged 0 stayed where the potentials put them, and those tagged 2 moved as one body. The undoped stacks' and crystalline oxides' values were calculated beforehand in the DFT code, with the same PAW files. A threshold shift is the vacuum step of a blank, which is the same stack with a layer of HfO₂, less this stack's.", "check_against_measurements": "This method missed its check: for six elements, differences between mean shifts were 0.32 V off, where 0.25 was allowed and predicting no change gives 0.44. That supports a large change's direction, and not its size. The other quantities are unchecked. No measured shift was compared for V. No measured shift was compared for Zr.", "limits": "There is no silicon channel, gate metal or fixed charge, and the layer was put at the interface by hand. The potentials have no explicit long-range electrostatics. PET-MAD's energies favour large dipoles more than r²SCAN's do, so it probably exaggerates differences between layers. The slab's free faces can set its gap. The melt's height is fixed by an assumed volume for each oxide, which the added thickness mostly repeats.", "note": "This is one small glass. Its step scatters from glass to glass by 0.6 to 1.2 V, depending on the layer, so only the mean of many is a prediction. A state's shares are as the DFT code divides it among the atoms, and another division would give other shares.", "zero_of_the_shifts": "The blank only adds HfO₂ to HfO₂, which should shift nothing, yet its vacuum step lies 0.26 ± 0.05 V from that of the stack with no layer, for an unknown cause. So the zero of these shifts is unsure by about that much, and those from the blank were mostly more negative than the measured ones. This layer's mean shift is negative from the blank and positive from the stack with no layer, so the calculation doesn't show which way it moves a threshold.", "threshold_shift_of_all_cells_V": {"mean": -0.211, "standard_error": 0.069, "cells": 127, "mean_from_the_stack_with_no_layer": 0.052}, "r2SCAN": {"vacuum_step_hafnia_less_silica_eV": -1.362, "slab_gap_eV": 2.09, "highest_filled_state_shares": {"O": 0.95, "Si": 0.0, "Hf": 0.04, "V": 0.0, "Zr": 0.0}, "lowest_empty_state_shares": {"O": 0.23, "Si": 0.0, "Hf": 0.02, "V": 0.74, "Zr": 0.0}, "threshold_shift_V": 0.595, "largest_force_left_eV_per_angstrom": 0.087, "dopants": {"V": {"effective_coordination_number": 3.92, "oxygen_bond_angstrom": 1.725, "share_of_its_oxygens_on_Si": 0.13, "share_of_its_oxygens_on_Hf": 0.27}, "Zr": {"effective_coordination_number": 5.45, "oxygen_bond_angstrom": 2.095, "share_of_its_oxygens_on_Si": 0.2, "share_of_its_oxygens_on_Hf": 0.5}}, "Si_O_Si_bridges": 44, "oxygens_on_one_Si": 8, "O_O_bonds": 0}, "structure_from_the_learned_potentials": {"cell_angstrom": [10.5, 10.5, 30.0], "elements": "O Si Si O O Si Si O O Si O O O O O O Si Si O O O O O Si O O O O O Si O O Si Si Si O O O O O Si O Si O O Si O Si O O O O O O Si Si Si O Si O Si O O O O O Si Si Si O O O O O Hf O O O O O Hf O Hf O Hf O O O O Hf O O O O O Hf O Hf Hf O Hf O O Hf Hf O O O O Hf O O Hf O O Hf Hf O Hf Hf O Hf Hf O O O Hf O O O O Hf O Hf O O Hf Hf O O O O O O O O O O O O O O O V O V Zr O O O Zr O O O V Zr O Zr O V", "tags": "10001001011011011111001100001111101001110010110010011001110010110010011122221221212122121122222112222121121211221221121211111121211221122211111111111111111111111111111111", "positions_angstrom": [[2.424, 4.435, 10.377], [0.858, 0.258, 6.806], [0.683, 7.931, 6.458], [0.767, 7.976, 8.088], [2.776, 10.431, 12.252], [5.648, 7.048, 6.712], [1.409, 3.101, 6.871], [3.48, 10.037, 17.153], [6.904, 7.275, 5.66], [3.831, 1.143, 11.838], [10.304, 9.283, 12.615], [8.52, 2.298, 8.333], [1.806, 2.677, 14.26], [5.28, 0.407, 11.751], [2.857, 6.079, 8.178], [2.837, 6.682, 15.066], [2.899, 6.448, 13.453], [3.467, 2.64, 14.445], [9.042, 7.678, 11.206], [1.96, 8.761, 10.319], [10.346, 3.455, 6.613], [1.143, 9.414, 5.924], [10.333, 3.969, 12.868], [9.315, 9.238, 11.343], [4.306, 6.373, 6.056], [8.108, 4.556, 7.112], [7.948, 8.412, 7.745], [8.141, 2.042, 5.86], [7.95, 10.114, 11.615], [7.767, 2.692, 9.708], [8.241, 5.616, 12.53], [4.483, 6.139, 10.208], [4.954, 6.982, 11.481], [8.178, 8.204, 6.124], [6.591, 0.099, 10.86], [1.36, 10.481, 8.329], [1.685, 6.778, 5.93], [3.237, 1.744, 10.428], [6.311, 9.47, 9.725], [2.246, 7.812, 12.811], [8.206, 0.493, 6.414], [6.148, 6.028, 7.861], [9.4, 2.76, 12.373], [6.993, 0.261, 7.509], [2.078, 5.117, 13.139], [2.778, 8.883, 11.702], [1.627, 2.932, 8.458], [8.802, 3.104, 6.937], [10.037, 9.649, 9.948], [5.395, 8.51, 7.442], [6.852, 3.969, 9.363], [8.796, 3.03, 10.908], [4.304, 8.454, 11.395], [9.749, 0.4, 6.928], [2.838, 5.842, 6.584], [2.806, 3.037, 9.567], [8.012, 6.479, 11.135], [6.53, 7.071, 11.352], [6.639, 9.308, 8.177], [1.596, 1.596, 6.238], [1.056, 4.115, 13.902], [2.412, 4.269, 6.298], [4.411, 6.302, 12.86], [6.819, 1.496, 10.129], [9.667, 7.594, 5.934], [8.064, 9.692, 5.419], [3.498, 5.22, 9.388], [0.899, 9.18, 9.179], [7.376, 5.182, 8.429], [8.234, 5.956, 9.596], [7.478, 5.003, 15.34], [4.08, 3.781, 8.808], [4.5, 6.622, 22.77], [4.17, 8.371, 24.581], [3.021, 10.122, 24.155], [6.979, 4.872, 24.534], [4.96, 4.794, 20.979], [9.423, 8.374, 24.578], [7.021, 10.125, 22.575], [0.467, 1.317, 20.991], [0.358, 1.372, 23.048], [3.689, 7.493, 17.49], [5.614, 4.871, 23.056], [5.52, 8.546, 20.823], [3.024, 3.121, 24.152], [1.726, 4.877, 24.531], [7.0, 7.482, 14.173], [7.027, 6.616, 22.573], [4.31, 1.846, 18.015], [9.901, 10.221, 20.378], [4.497, 3.122, 22.762], [4.496, 10.124, 22.77], [9.749, 6.625, 22.765], [1.725, 1.372, 24.521], [9.422, 4.877, 24.581], [2.52, 0.748, 18.57], [7.412, 6.461, 18.758], [8.277, 6.622, 24.158], [5.612, 1.374, 23.059], [9.42, 1.368, 24.576], [8.276, 3.123, 24.163], [4.458, 8.653, 14.83], [1.772, 3.126, 22.568], [7.983, 3.107, 20.648], [4.715, 3.13, 19.634], [7.028, 3.122, 22.576], [5.774, 1.61, 20.845], [9.748, 3.126, 22.772], [8.335, 1.033, 20.562], [1.31, 3.073, 20.308], [9.742, 10.122, 22.76], [6.981, 8.371, 24.526], [3.036, 5.626, 21.032], [1.772, 10.119, 22.568], [1.776, 6.621, 22.568], [2.633, 8.613, 15.926], [8.727, 6.798, 20.222], [4.166, 1.376, 24.58], [6.689, 10.245, 20.424], [3.024, 6.621, 24.156], [1.011, 4.932, 21.035], [0.19, 0.171, 13.863], [4.438, 8.539, 19.067], [9.12, 4.429, 17.451], [10.213, 6.686, 18.887], [1.104, 2.266, 18.178], [0.363, 4.876, 23.054], [1.571, 9.985, 15.044], [1.729, 8.374, 24.525], [10.359, 1.48, 12.42], [8.26, 8.917, 20.181], [8.276, 10.121, 24.157], [6.978, 1.376, 24.536], [1.26, 8.06, 19.063], [0.206, 8.35, 20.862], [4.169, 4.868, 24.575], [0.362, 8.375, 23.05], [5.61, 8.373, 23.056], [5.729, 10.075, 18.666], [6.847, 3.462, 19.085], [0.591, 10.008, 18.776], [6.471, 9.362, 16.279], [1.862, 5.26, 17.451], [2.929, 4.187, 19.643], [6.883, 1.822, 16.027], [3.005, 1.816, 20.156], [3.937, 2.362, 12.889], [2.937, 7.125, 19.887], [8.472, 4.999, 20.944], [3.85, 4.026, 15.198], [9.818, 3.222, 19.616], [8.927, 1.452, 18.01], [4.094, 1.386, 15.248], [5.898, 8.031, 15.441], [1.044, 7.849, 17.003], [8.319, 1.818, 15.077], [6.97, 5.014, 17.56], [2.875, 9.544, 19.616], [8.881, 0.233, 14.752], [9.402, 6.776, 15.132], [5.253, 0.671, 16.681], [0.53, 4.77, 15.251], [5.741, 6.569, 16.375], [4.99, 4.554, 17.928], [9.863, 2.726, 17.863], [3.65, 5.438, 16.684], [9.663, 2.475, 15.821], [0.113, 5.907, 16.804], [8.171, 2.554, 13.477], [8.125, 6.124, 14.274]]}, "structure_after_r2SCAN": {"cell_angstrom": [10.5, 10.5, 30.0], "elements": "O Si Si O O Si Si O O Si O O O O O O Si Si O O O O O Si O O O O O Si O O Si Si Si O O O O O Si O Si O O Si O Si O O O O O O Si Si Si O Si O Si O O O O O Si Si Si O O O O O Hf O O O O O Hf O Hf O Hf O O O O Hf O O O O O Hf O Hf Hf O Hf O O Hf Hf O O O O Hf O O Hf O O Hf Hf O Hf Hf O Hf Hf O O O Hf O O O O Hf O Hf O O Hf Hf O O O O O O O O O O O O O O O V O V Zr O O O Zr O O O V Zr O Zr O V", "tags": "10001001011011011111001100001111101001110010110010011001110010110010011122221221212122121122222112222121121211221221121211111121211221122211111111111111111111111111111111", "positions_angstrom": [[2.483, 4.415, 10.366], [0.858, 0.258, 6.806], [0.683, 7.931, 6.458], [0.767, 7.976, 8.088], [2.782, 10.43, 12.216], [5.648, 7.048, 6.712], [1.409, 3.101, 6.871], [3.636, 10.025, 17.078], [6.904, 7.275, 5.66], [3.886, 1.131, 11.776], [10.513, 9.401, 12.501], [8.52, 2.298, 8.333], [1.837, 2.543, 14.162], [5.32, 0.382, 11.727], [2.857, 6.079, 8.178], [2.897, 6.67, 14.983], [2.941, 6.394, 13.383], [3.528, 2.586, 14.385], [9.119, 7.639, 11.345], [1.98, 8.765, 10.29], [10.346, 3.455, 6.613], [1.143, 9.414, 5.924], [10.304, 4.009, 13.053], [9.389, 9.215, 11.369], [4.306, 6.373, 6.056], [8.108, 4.556, 7.112], [7.948, 8.412, 7.745], [8.141, 2.042, 5.86], [7.997, 10.038, 11.677], [7.839, 2.744, 9.727], [8.226, 5.51, 12.4], [4.54, 6.128, 10.151], [4.998, 6.979, 11.424], [8.178, 8.204, 6.124], [6.682, 0.091, 10.896], [1.36, 10.481, 8.329], [1.685, 6.778, 5.93], [3.29, 1.721, 10.368], [6.368, 9.508, 9.729], [2.272, 7.748, 12.731], [8.206, 0.493, 6.414], [6.148, 6.028, 7.861], [9.516, 2.83, 12.272], [6.993, 0.261, 7.509], [2.125, 5.048, 13.102], [2.798, 8.851, 11.661], [1.627, 2.932, 8.458], [8.802, 3.104, 6.937], [10.005, 9.586, 9.912], [5.395, 8.51, 7.442], [6.852, 3.969, 9.363], [8.92, 3.228, 10.83], [4.324, 8.445, 11.345], [9.749, 0.4, 6.928], [2.838, 5.842, 6.584], [2.838, 3.028, 9.532], [8.046, 6.491, 11.096], [6.572, 7.119, 11.303], [6.639, 9.308, 8.177], [1.596, 1.596, 6.238], [1.14, 4.075, 13.955], [2.412, 4.269, 6.298], [4.449, 6.26, 12.778], [6.994, 1.524, 10.279], [9.667, 7.594, 5.934], [8.064, 9.692, 5.419], [3.533, 5.209, 9.361], [0.899, 9.18, 9.179], [7.376, 5.182, 8.429], [8.251, 6.002, 9.551], [7.609, 4.954, 15.185], [4.099, 3.774, 8.757], [4.542, 6.822, 22.596], [4.212, 8.571, 24.407], [3.063, 10.322, 23.981], [7.02, 5.072, 24.361], [5.056, 4.984, 20.808], [9.465, 8.575, 24.404], [7.063, 10.325, 22.401], [0.517, 1.515, 20.818], [0.399, 1.572, 22.874], [3.932, 7.513, 17.313], [5.656, 5.071, 22.882], [5.582, 8.729, 20.658], [3.066, 3.322, 23.978], [1.768, 5.077, 24.357], [7.223, 7.45, 14.117], [7.069, 6.816, 22.399], [4.439, 1.916, 17.873], [9.947, 10.456, 20.157], [4.539, 3.322, 22.588], [4.538, 10.325, 22.596], [9.79, 6.826, 22.591], [1.767, 1.572, 24.347], [9.464, 5.077, 24.407], [2.624, 0.873, 18.414], [7.422, 6.622, 18.576], [8.319, 6.822, 23.984], [5.654, 1.574, 22.886], [9.462, 1.568, 24.402], [8.318, 3.323, 23.989], [4.597, 8.584, 14.616], [1.814, 3.326, 22.395], [8.119, 3.329, 20.514], [4.805, 3.25, 19.489], [7.069, 3.323, 22.403], [5.782, 1.754, 20.691], [9.79, 3.326, 22.599], [8.377, 1.242, 20.447], [1.387, 3.256, 20.14], [9.784, 10.322, 22.586], [7.023, 8.572, 24.353], [3.117, 5.805, 20.872], [1.814, 10.319, 22.394], [1.818, 6.822, 22.394], [2.807, 8.628, 15.806], [8.727, 7.013, 20.018], [4.208, 1.577, 24.407], [6.746, 10.431, 20.282], [3.066, 6.821, 23.982], [1.094, 5.119, 20.853], [0.67, 0.357, 13.578], [4.524, 8.669, 18.877], [9.215, 4.614, 17.346], [10.238, 6.904, 18.729], [1.203, 2.421, 17.984], [0.405, 5.076, 22.88], [1.828, 10.032, 14.91], [1.771, 8.574, 24.351], [10.557, 1.628, 12.143], [8.324, 9.129, 19.99], [8.317, 10.321, 23.983], [7.02, 1.576, 24.362], [1.317, 8.251, 18.964], [0.255, 8.588, 20.701], [4.21, 5.068, 24.402], [0.403, 8.576, 22.876], [5.652, 8.573, 22.882], [5.843, 10.22, 18.512], [6.97, 3.586, 18.954], [0.706, 10.191, 18.604], [6.529, 9.262, 16.221], [1.981, 5.458, 17.504], [3.047, 4.32, 19.536], [7.063, 1.593, 15.818], [3.053, 1.953, 19.98], [3.972, 2.353, 12.817], [3.018, 7.284, 19.703], [8.561, 5.226, 20.8], [3.832, 3.976, 15.132], [9.915, 3.424, 19.442], [9.157, 1.487, 17.962], [4.172, 1.34, 15.161], [6.008, 7.966, 15.301], [1.211, 7.97, 16.906], [8.522, 1.768, 14.926], [7.087, 5.104, 17.415], [2.967, 9.686, 19.471], [9.423, 0.359, 14.617], [9.659, 6.612, 14.925], [5.392, 0.661, 16.589], [0.853, 4.663, 15.392], [5.838, 6.454, 16.146], [5.092, 4.592, 17.791], [9.98, 2.84, 17.708], [3.719, 5.454, 16.602], [9.639, 2.688, 15.767], [0.25, 6.025, 16.738], [8.278, 2.434, 13.312], [8.291, 6.04, 14.131]]}, "run_times": ["melt and quench of 2 cells with the learned potential PET-MAD, 64 runs (170 atoms): 2,926 to 6,431 s each on 4 vCPUs (AMD EPYC, Intel Xeon).", "r²SCAN relaxation, 128 runs (170 atoms): 110 to 1,240 s each on 16 vCPUs (AMD EPYC, Intel Xeon).", "HSE06 single point, 3 runs (170 atoms): 637 to 2,384 s each on 16 vCPUs (AMD EPYC, Intel Xeon)."]}